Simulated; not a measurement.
{"material": "amorphous SiO₂/largely crystalline HfO₂ with an oxide layer of 75% Ga and 25% Te", "family": "dipole layers between amorphous silica and largely crystalline hafnia", "design": {"dopant": "Te", "codopant": "Ga", "share": 75}, "added_cations_1e14_per_cm2": {"Ga": 5.44, "Te": 1.81}, "method": "Learned potentials made this structure. NEP89 quenched the two films, and PET-MAD relaxed them, and then, with every mass set to 25 u, melted the middle of the stack at 5000 K, held it at 3200 K for 4.5 ps, cooled it to 1400 K in 9 ps and then to 100 K, and relaxed it. r²SCAN at 500 eV (PAW, Γ point, dipole correction) then relaxed it for up to 12 steps, towards 0.12 eV/Å. Atoms tagged 0 stayed where the potentials put them, and those tagged 2 moved as one body. The undoped stacks' and crystalline oxides' values were calculated beforehand in the DFT code, with the same PAW files. A threshold shift is the vacuum step of a blank, which is the same stack with a layer of HfO₂, less this stack's.", "check_against_measurements": "This method missed its check: for six elements, differences between mean shifts were 0.32 V off, where 0.25 was allowed and predicting no change gives 0.44. That supports a large change's direction, and not its size. The other quantities are unchecked. No measured shift was compared for Ga. No measured shift was compared for Te.", "limits": "There is no silicon channel, gate metal or fixed charge, and the layer was put at the interface by hand. The potentials have no explicit long-range electrostatics. PET-MAD's energies favour large dipoles more than r²SCAN's do, so it probably exaggerates differences between layers. The slab's free faces can set its gap. The melt's height is fixed by an assumed volume for each oxide, which the added thickness mostly repeats.", "note": "This is one small glass. Its step scatters from glass to glass by 0.6 to 1.2 V, depending on the layer, so only the mean of many is a prediction. A state's shares are as the DFT code divides it among the atoms, and another division would give other shares.", "zero_of_the_shifts": "The blank only adds HfO₂ to HfO₂, which should shift nothing, yet its vacuum step lies 0.26 ± 0.05 V from that of the stack with no layer, for an unknown cause. So the zero of these shifts is unsure by about that much, and those from the blank were mostly more negative than the measured ones. This layer's mean shift is negative from the blank and positive from the stack with no layer, so the calculation doesn't show which way it moves a threshold.", "threshold_shift_of_all_cells_V": {"mean": -0.071, "standard_error": 0.067, "cells": 128, "mean_from_the_stack_with_no_layer": 0.193}, "r2SCAN": {"vacuum_step_hafnia_less_silica_eV": -2.049, "slab_gap_eV": 3.42, "highest_filled_state_shares": {"O": 0.96, "Si": 0.03, "Hf": 0.0, "Ga": 0.01, "Te": 0.0}, "lowest_empty_state_shares": {"O": 0.49, "Si": 0.01, "Hf": 0.11, "Ga": 0.04, "Te": 0.36}, "threshold_shift_V": 0.588, "largest_force_left_eV_per_angstrom": 0.101, "dopants": {"Ga": {"effective_coordination_number": 4.03, "oxygen_bond_angstrom": 1.847, "share_of_its_oxygens_on_Si": 0.74, "share_of_its_oxygens_on_Hf": 0.43}, "Te": {"effective_coordination_number": 2.94, "oxygen_bond_angstrom": 1.895, "share_of_its_oxygens_on_Si": 0.17, "share_of_its_oxygens_on_Hf": 0.5}}, "Si_O_Si_bridges": 36, "oxygens_on_one_Si": 24, "O_O_bonds": 0}, "structure_from_the_learned_potentials": {"cell_angstrom": [10.5, 10.5, 29.0], "elements": "O Si O O O O O O O O O O O Si Si Si O O Si Si O O O O Si Si O Si Si O Si O Si O O O O Si O Si Si O O O Si O O O O O Si O O O O O O O Si O Si O Si O O Si Si Si Si O O O Hf O O Hf Hf O O O O O O O O O O O O Hf O O O Hf O Hf O O O O O O Hf O Hf O O Hf Hf Hf O O Hf O O O Hf Hf O O O O Hf O Hf Hf O Hf O Hf O Hf O O Hf Hf O O O Hf O O O Hf O Ga Ga O O O O O Ga O Te Te Ga O O O Ga O O Ga O", "tags": "011001110001000011001101111100011001001110000010100101100001111000110011111211222221112122211112112122211122112122221122112121221122211222111212111111111111111111111", "positions_angstrom": [[9.02, 7.674, 6.1], [6.059, 8.062, 13.75], [5.432, 3.74, 12.735], [6.569, 7.898, 8.71], [5.704, 0.952, 7.751], [0.059, 6.543, 14.786], [4.313, 5.717, 18.61], [0.741, 3.422, 12.067], [7.184, 9.766, 6.162], [5.627, 4.313, 5.534], [6.888, 3.154, 7.418], [3.618, 7.788, 10.525], [9.786, 10.264, 6.059], [10.114, 6.482, 6.438], [3.222, 9.884, 6.38], [6.782, 3.162, 5.79], [6.896, 6.726, 13.916], [5.576, 5.948, 16.504], [4.653, 4.762, 6.799], [9.652, 3.538, 6.074], [5.692, 6.204, 10.452], [1.808, 9.476, 9.768], [3.261, 10.345, 7.932], [5.926, 2.326, 9.807], [4.813, 7.193, 11.389], [2.148, 7.872, 9.802], [2.433, 1.631, 9.973], [0.316, 8.109, 14.457], [9.175, 4.836, 8.696], [6.327, 1.685, 5.3], [5.993, 0.391, 6.228], [6.939, 10.223, 9.852], [3.773, 0.577, 12.434], [0.166, 2.249, 5.933], [3.303, 5.57, 6.375], [10.471, 8.576, 12.921], [5.41, 5.811, 7.765], [2.508, 6.942, 6.792], [4.819, 0.62, 13.732], [8.64, 1.668, 12.453], [7.722, 8.869, 9.408], [2.224, 7.022, 8.384], [3.272, 8.268, 6.3], [9.987, 6.098, 8.03], [8.67, 9.215, 6.59], [1.891, 0.118, 5.759], [8.507, 8.168, 10.627], [4.352, 3.371, 7.636], [7.186, 1.228, 11.895], [10.084, 5.055, 5.628], [0.534, 0.724, 6.462], [9.851, 4.319, 10.042], [1.067, 7.062, 6.08], [8.73, 3.248, 12.2], [8.482, 1.432, 14.101], [8.748, 9.251, 8.212], [8.274, 3.358, 5.218], [9.363, 3.619, 7.658], [5.638, 2.512, 8.225], [4.376, 6.349, 12.724], [6.216, 0.922, 10.633], [3.837, 4.438, 14.48], [9.913, 4.252, 11.664], [4.597, 10.316, 5.66], [0.81, 0.624, 8.092], [6.348, 6.304, 8.965], [4.153, 4.753, 12.785], [5.672, 6.493, 18.059], [2.168, 0.381, 8.981], [7.698, 5.417, 8.96], [4.803, 8.374, 14.778], [1.028, 7.165, 10.675], [9.125, 7.914, 19.533], [0.409, 8.558, 20.141], [7.279, 8.499, 20.155], [1.972, 0.694, 23.349], [1.845, 2.651, 19.13], [3.714, 8.862, 20.063], [3.721, 7.093, 23.781], [3.721, 9.9, 23.721], [7.22, 9.902, 23.729], [7.223, 1.844, 23.779], [3.722, 4.651, 23.726], [9.255, 9.04, 18.011], [7.164, 3.391, 20.126], [5.951, 0.58, 18.732], [8.962, 4.697, 21.773], [1.017, 0.67, 14.394], [8.97, 7.419, 21.965], [8.971, 0.697, 23.351], [5.47, 9.945, 21.768], [4.752, 0.463, 11.166], [5.692, 8.356, 12.194], [4.629, 1.388, 17.556], [7.0, 9.362, 14.422], [1.972, 5.945, 23.354], [8.687, 3.524, 17.661], [5.552, 8.084, 18.057], [8.961, 9.946, 21.767], [6.761, 5.73, 18.985], [7.22, 4.653, 23.735], [5.471, 4.697, 21.772], [5.473, 0.696, 23.353], [0.15, 3.381, 19.996], [5.368, 4.215, 19.636], [1.756, 9.211, 17.572], [3.721, 1.841, 23.779], [0.222, 3.282, 22.253], [8.131, 2.59, 16.0], [3.12, 8.388, 16.168], [1.969, 4.693, 21.771], [8.337, 6.123, 16.311], [3.724, 8.531, 22.25], [1.972, 2.166, 21.962], [5.472, 7.418, 21.968], [1.969, 9.942, 21.766], [1.966, 9.794, 19.606], [8.896, 4.285, 19.512], [0.219, 9.901, 23.719], [0.222, 7.093, 23.779], [3.591, 3.322, 20.107], [3.494, 2.226, 15.748], [0.222, 8.53, 22.249], [2.562, 10.042, 12.375], [7.222, 3.287, 22.256], [0.004, 10.381, 17.294], [7.223, 7.095, 23.782], [3.722, 3.282, 22.253], [0.598, 0.728, 19.053], [5.063, 2.661, 14.327], [0.223, 1.842, 23.778], [8.97, 5.947, 23.356], [5.474, 2.169, 21.967], [5.064, 3.364, 17.755], [5.604, 9.404, 19.61], [5.473, 5.946, 23.357], [8.972, 2.17, 21.965], [0.22, 4.651, 23.724], [0.975, 1.738, 16.768], [3.704, 4.783, 16.701], [8.785, 0.728, 16.494], [1.972, 7.416, 21.964], [3.168, 2.072, 12.782], [7.221, 8.536, 22.253], [9.526, 6.077, 19.022], [9.909, 7.333, 11.406], [5.461, 10.204, 15.204], [6.134, 1.415, 15.849], [9.58, 3.859, 15.167], [2.209, 3.895, 17.659], [6.672, 3.77, 15.165], [3.188, 4.47, 11.544], [6.912, 5.59, 15.274], [9.922, 9.136, 15.384], [10.03, 5.373, 16.238], [1.596, 2.313, 15.081], [0.802, 10.341, 12.655], [4.227, 10.123, 16.576], [3.117, 0.989, 18.865], [1.841, 8.51, 14.745], [8.545, 10.246, 14.903], [2.829, 6.502, 16.497], [9.64, 5.734, 12.226], [2.288, 2.923, 11.279], [9.865, 0.72, 11.985]]}, "structure_after_r2SCAN": {"cell_angstrom": [10.5, 10.5, 29.0], "elements": "O Si O O O O O O O O O O O Si Si Si O O Si Si O O O O Si Si O Si Si O Si O Si O O O O Si O Si Si O O O Si O O O O O Si O O O O O O O Si O Si O Si O O Si Si Si Si O O O Hf O O Hf Hf O O O O O O O O O O O O Hf O O O Hf O Hf O O O O O O Hf O Hf O O Hf Hf Hf O O Hf O O O Hf Hf O O O O Hf O Hf Hf O Hf O Hf O Hf O O Hf Hf O O O Hf O O O Hf O Ga Ga O O O O O Ga O Te Te Ga O O O Ga O O Ga O", "tags": "011001110001000011001101111100011001001110000010100101100001111000110011111211222221112122211112112122211122112122221122112121221122211222111212111111111111111111111", "positions_angstrom": [[9.02, 7.674, 6.1], [5.989, 7.865, 13.717], [5.32, 3.616, 12.685], [6.569, 7.898, 8.71], [5.704, 0.952, 7.751], [-0.147, 6.386, 14.717], [4.093, 5.401, 18.513], [0.657, 3.355, 12.103], [7.184, 9.766, 6.162], [5.627, 4.313, 5.534], [6.888, 3.154, 7.418], [3.556, 7.731, 10.552], [9.786, 10.264, 6.059], [10.114, 6.482, 6.438], [3.222, 9.884, 6.38], [6.782, 3.162, 5.79], [6.826, 6.532, 13.88], [5.386, 5.651, 16.411], [4.653, 4.762, 6.799], [9.652, 3.538, 6.074], [5.654, 6.148, 10.425], [1.795, 9.461, 9.742], [3.261, 10.345, 7.932], [5.89, 2.3, 9.813], [4.752, 7.096, 11.37], [2.109, 7.857, 9.794], [2.412, 1.615, 9.98], [0.204, 7.931, 14.373], [9.175, 4.836, 8.696], [6.327, 1.685, 5.3], [5.993, 0.391, 6.228], [6.937, 10.216, 9.843], [3.658, 0.442, 12.33], [0.166, 2.249, 5.933], [3.303, 5.57, 6.375], [10.345, 8.471, 12.87], [5.41, 5.811, 7.765], [2.508, 6.942, 6.792], [4.678, 0.401, 13.643], [8.554, 1.563, 12.403], [7.714, 8.865, 9.395], [2.224, 7.022, 8.384], [3.272, 8.268, 6.3], [9.987, 6.098, 8.03], [8.67, 9.215, 6.59], [1.891, 0.118, 5.759], [8.461, 8.136, 10.618], [4.352, 3.371, 7.636], [7.058, 1.162, 11.922], [10.084, 5.055, 5.628], [0.534, 0.724, 6.462], [9.834, 4.274, 10.038], [1.067, 7.062, 6.08], [8.653, 3.147, 12.169], [8.441, 1.252, 14.047], [8.748, 9.251, 8.212], [8.274, 3.358, 5.218], [9.363, 3.619, 7.658], [5.638, 2.512, 8.225], [4.325, 6.231, 12.699], [6.144, 0.874, 10.607], [3.677, 4.248, 14.389], [9.832, 4.172, 11.658], [4.597, 10.316, 5.66], [0.81, 0.624, 8.092], [6.348, 6.304, 8.965], [4.055, 4.64, 12.739], [5.445, 6.189, 17.964], [2.168, 0.381, 8.981], [7.698, 5.417, 8.96], [4.723, 8.145, 14.742], [0.967, 7.153, 10.646], [8.882, 7.545, 19.416], [0.179, 8.151, 20.015], [7.026, 8.123, 20.028], [1.737, 0.24, 23.223], [1.598, 2.27, 18.945], [3.491, 8.472, 19.949], [3.486, 6.639, 23.655], [3.486, 9.446, 23.596], [6.985, 9.448, 23.603], [6.988, 1.389, 23.654], [3.487, 4.197, 23.601], [9.035, 8.664, 17.887], [6.922, 3.038, 20.01], [5.737, 0.263, 18.67], [8.727, 4.243, 21.647], [0.913, 0.506, 14.342], [8.736, 6.965, 21.84], [8.736, 0.243, 23.226], [5.235, 9.491, 21.642], [4.672, 0.368, 11.081], [5.646, 8.233, 12.175], [4.438, 1.098, 17.497], [6.898, 9.18, 14.364], [1.737, 5.491, 23.228], [8.462, 3.18, 17.598], [5.266, 7.781, 17.932], [8.726, 9.492, 21.642], [6.531, 5.444, 18.907], [6.984, 4.199, 23.609], [5.236, 4.243, 21.646], [5.238, 0.242, 23.227], [-0.072, 2.971, 19.876], [5.135, 3.89, 19.526], [1.551, 8.877, 17.463], [3.486, 1.387, 23.653], [-0.013, 2.828, 22.128], [7.945, 2.352, 15.912], [2.982, 8.114, 16.099], [1.734, 4.239, 21.645], [8.153, 5.859, 16.292], [3.488, 8.077, 22.125], [1.737, 1.712, 21.836], [5.237, 6.964, 21.842], [1.734, 9.488, 21.64], [1.746, 9.397, 19.496], [8.685, 3.907, 19.43], [-0.016, 9.447, 23.593], [-0.012, 6.639, 23.653], [3.379, 2.922, 19.965], [3.328, 2.035, 15.664], [-0.013, 8.076, 22.124], [2.43, 9.934, 12.295], [6.987, 2.832, 22.13], [-0.235, 10.053, 17.247], [6.988, 6.641, 23.656], [3.487, 2.828, 22.127], [0.371, 0.339, 19.016], [4.896, 2.449, 14.199], [-0.012, 1.388, 23.652], [8.735, 5.493, 23.231], [5.239, 1.715, 21.842], [4.882, 3.073, 17.642], [5.372, 9.07, 19.508], [5.238, 5.492, 23.232], [8.737, 1.716, 21.84], [-0.014, 4.197, 23.599], [0.863, 1.421, 16.794], [3.503, 4.487, 16.604], [8.616, 0.481, 16.434], [1.737, 6.962, 21.838], [3.104, 1.947, 12.73], [6.986, 8.082, 22.128], [9.307, 5.707, 18.947], [9.84, 7.243, 11.352], [5.309, 9.99, 15.117], [5.966, 1.186, 15.765], [9.451, 3.665, 15.157], [1.988, 3.613, 17.54], [6.519, 3.538, 15.066], [3.09, 4.409, 11.494], [6.753, 5.352, 15.201], [9.826, 8.956, 15.312], [9.875, 5.212, 16.171], [1.414, 2.116, 15.118], [0.678, 10.224, 12.582], [4.03, 9.903, 16.458], [2.897, 0.621, 18.747], [1.747, 8.258, 14.644], [8.435, 10.051, 14.814], [2.661, 6.229, 16.398], [9.547, 5.661, 12.195], [2.19, 2.867, 11.285], [9.77, 0.627, 11.888]]}, "run_times": ["melt and quench of 2 cells with the learned potential PET-MAD, 64 runs (165 atoms): 2,039 to 6,008 s each on 4 vCPUs (AMD EPYC, Intel Xeon).", "r²SCAN relaxation, 128 runs (165 atoms): 120 to 684 s each on 16 vCPUs (AMD EPYC, Intel Xeon).", "HSE06 single point, 4 runs (165 atoms): 611 to 783 s each on 16 vCPUs (AMD EPYC)."]}